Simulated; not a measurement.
{"material": "amorphous Ge₃₈Se₃₄S₂₈", "nominal_atomic_percent": {"Ge": 38.0, "S": 28.0, "Se": 34.0}, "how_its_cells_were_made": "A learned potential (a NEP) cooled 6 melts of about 100 atoms (starting temperature 1200 K) at 0.7 K/ps, under 0.3 GPa, and another, PET-MAD, annealed them. VASP, in r²SCAN+rVV10 without spin, then relaxed each glass's atoms and volume at 0 K. The melts were cooled under a load, which was chosen to bring six trial glasses near their measured densities. So fast a quench leaves more disorder than a real glass has, and the composition may really crystallise or unmix.", "cell": "Number 2 of 6. One cell's values scatter about the glass's.", "atoms_in_the_cell": {"Ge": 38, "S": 28, "Se": 34}, "structure": {"method": "A learned potential's quench, last relaxed in r²SCAN+rVV10 by our DFT code.", "cubic_cell_side_angstrom": 14.175, "positions_angstrom": {"Ge": [[2.65, 11.6, 10.35], [4.37, 10.9, 13.25], [7.68, 11.69, 7.08], [3.81, 14.17, 8.56], [11.75, 13.02, 3.69], [13.65, 11.93, 11.24], [3.73, 3.07, 3.21], [11.75, 1.65, 6.18], [3.34, 8.26, 14.16], [0.09, 7.76, 2.86], [4.97, 5.78, 11.7], [0.65, 9.9, 7.87], [13.15, 3.79, 13.32], [4.97, 5.97, 8.0], [4.72, 11.52, 5.11], [6.44, 4.36, 4.64], [0.41, 0.51, 4.53], [14.07, 7.05, 5.97], [2.98, 6.89, 5.05], [1.14, 1.71, 1.13], [8.19, 10.05, 4.39], [7.53, 4.95, 13.05], [10.37, 11.84, 12.06], [0.96, 5.09, 1.56], [8.73, 0.54, 11.57], [3.55, 13.76, 2.85], [12.82, 8.76, 14.17], [6.76, 0.64, 8.5], [9.21, 3.83, 5.67], [5.62, 8.85, 7.12], [10.53, 4.75, 11.23], [11.46, 12.11, 8.48], [9.42, 3.48, 8.1], [10.49, 5.88, 0.32], [7.27, 12.99, 13.83], [10.09, 11.85, 1.39], [11.6, 8.33, 7.72], [0.71, 0.81, 10.25]], "S": [[10.66, 6.65, 12.37], [4.19, 11.65, 2.87], [10.02, 5.39, 9.15], [5.26, 0.39, 6.87], [13.95, 9.71, 1.77], [8.99, 3.45, 12.17], [7.86, 11.79, 1.44], [2.91, 12.13, 8.21], [8.06, 0.83, 13.82], [14.13, 1.77, 13.42], [3.62, 7.81, 7.63], [5.97, 10.78, 8.19], [13.86, 12.62, 4.18], [12.59, 10.47, 7.16], [9.05, 10.02, 6.61], [13.92, 1.39, 6.47], [2.26, 1.52, 8.64], [1.17, 8.66, 4.95], [4.55, 10.65, 11.04], [8.5, 13.4, 8.29], [5.47, 4.12, 13.15], [2.69, 3.33, 0.96], [12.44, 3.62, 11.19], [1.96, 13.34, 11.56], [0.31, 5.54, 13.52], [5.44, 4.69, 2.73], [10.7, 10.52, 13.87], [8.21, 5.71, 4.96]], "Se": [[10.52, 13.92, 5.49], [11.39, 7.59, 1.62], [3.07, 7.11, 12.09], [7.61, 2.28, 4.86], [5.54, 9.15, 0.19], [1.84, 13.66, 1.18], [1.21, 5.19, 5.51], [10.8, 10.84, 3.42], [7.13, 6.74, 11.56], [4.93, 13.13, 13.82], [11.4, 3.57, 4.85], [7.99, 12.02, 11.72], [6.99, 7.18, 8.08], [11.28, 13.89, 1.52], [5.36, 0.16, 10.35], [11.08, 1.84, 8.45], [14.05, 7.47, 8.31], [11.44, 3.75, 0.76], [2.68, 0.26, 4.99], [5.2, 1.19, 2.46], [4.62, 4.41, 6.25], [7.33, 2.89, 9.01], [13.79, 13.0, 8.99], [0.91, 9.94, 10.48], [11.16, 14.02, 12.06], [2.66, 6.97, 1.87], [7.22, 12.39, 4.86], [13.87, 2.16, 2.98], [4.16, 4.66, 9.76], [2.19, 10.36, 13.99], [5.59, 9.08, 4.79], [8.25, 5.57, 1.02], [11.83, 7.33, 5.39], [11.39, 10.44, 10.47]]}}, "density": {"method": "The volume that VASP's r²SCAN+rVV10 gave after the learned potential's quench.", "known_error": "It was about 4% under the measured density in 32 chalcogenide glasses and films.", "g_per_cm3": 3.7}, "thermal_conductivity": {"method": "Calculated by the harmonic theory of Allen and Feldman, in r²SCAN+rVV10 without spin, by our plane-wave PAW DFT code. That relaxed the cell's atoms again at its volume, to 0.003 eV/Å, and found its force constants by perturbation theory, at 300 eV and Γ. They were interpolated to 4×4×4 wavevectors, with the long-ranged forces of the Born charges. A mode's diffusivity sums its couplings to the others by the heat flux, and we gave that sum's delta function a Gaussian's standard deviation of 0.5 meV, which is four spacings of the lower half of the modes. The modes have Bose–Einstein statistics, and the structure is frozen at every temperature. Anharmonicity, the long free paths of sound waves, any electrons' heat and a film's interfaces are left out.", "known_error": "It usually reads low, and it failed its check on changes. For about 35 chalcogenide glasses and films at room temperature, it gave a median of about 0.75 of the measured value, and 0.6 to 1.15 for eight in ten. Most bulk selenides read about 0.7, as did Ge₂Sb₂Te₅, the best-measured film, while one laboratory's films and two Te-rich glasses mostly read high. It followed the changes among bulk Ge–Ga–Se glasses, but among like tellurides it did worse than assuming none. Other temperatures are unchecked, and many such glasses soften or crystallise below 600 K.", "at_300_k_w_per_m_k": 0.155, "along_x_y_and_z_at_300_k_w_per_m_k": [0.193, 0.117, 0.156], "by_temperature_w_per_m_k": {"100 K": 0.133, "150 K": 0.145, "200 K": 0.15, "250 K": 0.154, "300 K": 0.155, "400 K": 0.157, "500 K": 0.158, "600 K": 0.159}}, "dielectric_response": {"method": "Perturbation theory in r²SCAN+rVV10 by our DFT code, on one shifted k-point, with the ions' part from the harmonic modes at Γ. One soft mode can dominate that part in a cell.", "known_error": "These weren't checked against measurements, and defect levels in a quenched cell's gap can inflate them. In 99 chalcogenide cells the electronic constant was a median 6% above that of a method in VASP, and the static one 9%.", "electronic_dielectric_constant": 5.92, "static_dielectric_constant": 9.53, "mean_born_charges_e": {"Ge": 2.32, "S": -1.59, "Se": -1.28}}, "run_times": ["r²SCAN+rVV10 relaxation, perturbation theory with a field and Allen–Feldman sums in our DFT code (100 atoms): 791 s on 16 vCPUs (AMD EPYC)."]}